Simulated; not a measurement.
{"material": "AlN with B on 4.17% of the cation sites and Gd on 4.17% of the cation sites, stress-free", "wanted": "its permittivity, stiffness and piezoelectric constants", "series": ["AlN with 2 B on cation sites and 2 X on cation sites, in a cell of 48 formula units, stress-free: the element X changes", "AlN with 2 X on cation sites and 2 Gd on cation sites, in a cell of 48 formula units, stress-free: the element X changes", "AlN with n B on cation sites and n Gd on cation sites, in a cell of 48 formula units, stress-free: the number n changes"], "method": "Plane-wave PAW DFT in our DFT code, at 0 K, in a neutral periodic cell of 48 formula units, Al44B2Gd2N48, with a smooth cutoff centred at 570 eV (510 in HSE06). Structures were searched with the learned potential PET-MAD, and relaxed on the forces of r²SCAN+rVV10. The cations are in one fixed quasi-random arrangement. The cell's a and c are relaxed, and it keeps its hexagonal shape. The 4f shell of Gd is held in the core. Values in r²SCAN, PBEsol, LDA and HSE06 are each relaxed again in that functional, on its own lattice. Gaps are between the last filled and the first empty level on four k-points that include Γ, after a search for lower electronic states. Optical permittivities and Born charges are by perturbation theory, on k-points that our DFT code refines. The ions' harmonic response, the stiffness and the Berry phases are by finite differences on the k-point (¼, ¼, ¼), and in HSE06 on those four points.", "definitions": "Permittivities are relative and at fixed strain, stiffnesses are at fixed field, and piezoelectric constants are the proper ones. All are those of one domain, with no part from moving walls, hopping defects or a change of phase. Axis 3 is c, from a cation to the anion that it bonds along c, and the tensors are averaged about it. d33f = e33/C33 and e31f = e31 − e33·C13/C33 are a clamped film's, kt² = e33²/(e33² + ε₀·ε33·C33), and the sound speed is the longitudinal one at open circuit. The effective polar frequency is that at which one vibration with all the Born charges' strength would give the ions' part of the permittivity. The shifts are means along axis 3, for a field or a strain along it, and linearity is tested only there. Coordinations are Hoppe's effective ones.", "known_errors": ["Mean errors of r²SCAN+rVV10 against measurements at room temperature, with marks that were set beforehand: undoped wurtzites' stiffness, 5% on 15 values (mark 10%); undoped wurtzites' piezoelectric constants, 17% on 6 values (mark 20%); undoped wurtzites' static permittivity, 8% on 5 values (mark 15%); AlScN's stiffness, 5% on 14 values (mark 10%) and 8% on 6 changes with doping (mark 50%); AlScN's piezoelectric constants e, 10% on 11 values (mark 20%) and 22% on 2 changes with doping (mark 50%); AlScN's piezoelectric constants d, 13% on 7 values (mark 30%); d33 in wurtzite alloys other than AlScN, 57% on 4 values (mark 30%), which misses; their gain in d33, 37% on 6 changes with doping (mark 50%); AlN alloys' coupling, 36% on 7 values (mark 30%) and 65% on 2 changes with doping (mark 50%), which misses; AlN alloys' sound speed, 6% on 5 values (mark 7%) and 20% on 3 changes with doping (mark 50%); AlN alloys' static permittivity, 19% on 8 values (mark 20%); wurtzites' optical permittivity, 12% on 11 values (mark 10%) and 37% on 5 changes with doping (mark 50%), which misses.", "For AlN and its alloys alone, the sizes were off by these amounts: static permittivity −35 to +15% (9 values); constants e −13 to +24% (14 values); constants d −22 to +28% (9 values); coupling −4 to +94% (7 values); stiffness −16 to +14% (19 values); optical permittivity −6 to −3% (3 values).", "Most alloys' measured values are films' or resonators', and laboratories differ by up to about half, so that error may not all be the method's. Strained films, GaN's piezoelectric constants and hosts other than AlN, GaN and ZnO weren't checked against measurements.", "Against denser k-meshes, in three alloys, the semilocal permittivities, stiffnesses and e33 moved by 0.2% at most, and the shears' e by under 2%.", "In 8 polar cells VASP, along our DFT code's patterns of shifts, differed on average by 12.6% in the ions' part of ε33, 1.2% in e33 and 0.3% in C33.", "In 12 nitride alloys, the standard deviation between two or three quasi-random arrangements was 0 to 8% in e33, 1 to 12% in d33f and 0 to 5% in ε33."], "phases": {"wurtzite": {"static_permittivity_33": {"r²SCAN+rVV10": 9.8, "r²SCAN": 9.83, "PBEsol": 10.43, "LDA": 10.16, "HSE06": 9.75}, "static_permittivity_11": {"r²SCAN+rVV10": 8.57, "r²SCAN": 8.6, "PBEsol": 9.01, "LDA": 8.79, "HSE06": 8.45}, "optical_permittivity_33": {"r²SCAN+rVV10": 4.56, "r²SCAN": 4.55, "PBEsol": 4.98, "LDA": 4.88, "HSE06": 4.47}, "optical_permittivity_11": {"r²SCAN+rVV10": 4.42, "r²SCAN": 4.4, "PBEsol": 4.8, "LDA": 4.71, "HSE06": 4.33}, "e33_C_per_m2": {"r²SCAN+rVV10": 1.51, "r²SCAN": 1.46, "PBEsol": 1.59, "LDA": 1.65, "HSE06": 1.53}, "e31_C_per_m2": {"r²SCAN+rVV10": -0.56, "r²SCAN": -0.54, "PBEsol": -0.61, "LDA": -0.63, "HSE06": -0.58}, "e15_C_per_m2": {"r²SCAN+rVV10": -0.32, "r²SCAN": -0.3, "PBEsol": -0.36, "LDA": -0.39, "HSE06": -0.33}, "d33_pm_per_V": {"r²SCAN+rVV10": 5.5, "r²SCAN": 5.3, "PBEsol": 6.5, "LDA": 6.5, "HSE06": 5.7}, "d31_pm_per_V": {"r²SCAN+rVV10": -2.3, "r²SCAN": -2.2, "PBEsol": -2.7, "LDA": -2.7, "HSE06": -2.4}, "d15_pm_per_V": {"r²SCAN+rVV10": -2.9, "r²SCAN": -2.6, "PBEsol": -3.5, "LDA": -3.6, "HSE06": -2.9}, "d33f_pm_per_V": {"r²SCAN+rVV10": 4.09, "r²SCAN": 3.97, "PBEsol": 4.66, "LDA": 4.62, "HSE06": 4.19}, "e31f_C_per_m2": {"r²SCAN+rVV10": -1.03, "r²SCAN": -0.98, "PBEsol": -1.14, "LDA": -1.19, "HSE06": -1.06}, "thickness_coupling_kt2_percent": {"r²SCAN+rVV10": 6.6, "r²SCAN": 6.2, "PBEsol": 7.4, "LDA": 7.8, "HSE06": 6.9}, "C33_GPa": {"r²SCAN+rVV10": 368, "r²SCAN": 367, "PBEsol": 340, "LDA": 356, "HSE06": 365}, "C11_GPa": {"r²SCAN+rVV10": 380, "r²SCAN": 379, "PBEsol": 355, "LDA": 371, "HSE06": 380}, "C12_GPa": {"r²SCAN+rVV10": 140, "r²SCAN": 137, "PBEsol": 136, "LDA": 144, "HSE06": 140}, "C13_GPa": {"r²SCAN+rVV10": 114, "r²SCAN": 112, "PBEsol": 113, "LDA": 120, "HSE06": 116}, "C44_GPa": {"r²SCAN+rVV10": 112, "r²SCAN": 113, "PBEsol": 103, "LDA": 107, "HSE06": 113}, "sound_speed_along_c_km_per_s": {"r²SCAN+rVV10": 10.41, "r²SCAN": 10.4, "PBEsol": 10.09, "LDA": 10.22, "HSE06": 10.39}, "gap_eV": {"r²SCAN+rVV10": 4.52, "r²SCAN": 4.53, "PBEsol": 3.8, "LDA": 4.05, "HSE06": 5.3}, "lattice_constants_A": {"r²SCAN+rVV10": [3.112, 4.982], "r²SCAN": [3.116, 4.989], "PBEsol": [3.12, 4.989], "LDA": [3.095, 4.95], "HSE06": [3.113, 4.976]}, "what_explains_them_in_r²SCAN+rVV10": {"c_over_a": 1.601, "mean_u": 0.3815, "least_and_most_buckling_of_a_column_A": [0.38, 0.77], "volume_per_cation_site_A3": 20.9, "density_g_per_cm3": 3.635, "by_element": {"Al": {"coordination": 4.0, "bond_A": 1.892, "bader_charge_e": 2.5, "born_charge_11_33_e": [2.55, 2.71], "shift_against_N_pm_per_MV_per_cm": 0.22, "shift_against_N_pm_per_percent_of_strain": 0.91}, "B": {"coordination": 3.9, "bond_A": 1.667, "bader_charge_e": 2.18, "born_charge_11_33_e": [2.46, 2.28], "shift_against_N_pm_per_MV_per_cm": 0.19, "shift_against_N_pm_per_percent_of_strain": 0.14}, "Gd": {"coordination": 4.0, "bond_A": 2.197, "bader_charge_e": 1.86, "born_charge_11_33_e": [3.15, 3.23], "shift_against_N_pm_per_MV_per_cm": 0.26, "shift_against_N_pm_per_percent_of_strain": 2.17}, "N": {"coordination": 3.8, "bond_A": 1.878, "bader_charge_e": -2.46, "born_charge_11_33_e": [-2.57, -2.71]}}, "largest_shear_stress_that_the_held_shape_leaves_GPa": 0.3, "effective_polar_frequency_11_33_per_cm": [640, 600], "ions'_part_of_the_permittivity_33": {"linear": 5.23, "between fields of ±1 MV/cm": 5.23}, "with_the_ions_clamped": {"e33_C_per_m2": -0.47, "C33_GPa": 466}, "ions'_part_of_e33_C_per_m2": {"linear": 1.97, "between strains of ±0.5%": 1.97}}}}, "changes": {"from": "AlN, stress-free", "the wurtzite phase's static permittivity along c": {"r²SCAN+rVV10": 0.65, "r²SCAN": 0.66, "PBEsol": 0.64, "LDA": 0.63, "HSE06": 0.6, "methods_agree_on_the_sign": "yes"}, "the wurtzite phase's e33, in C/m²": {"r²SCAN+rVV10": 0.0, "r²SCAN": 0.0, "PBEsol": 0.0, "LDA": 0.01, "HSE06": 0.0, "methods_agree_on_the_sign": "too close to tell"}, "the wurtzite phase's d33 with its plane clamped, in pm/V": {"r²SCAN+rVV10": 0.17, "r²SCAN": 0.16, "PBEsol": 0.18, "LDA": 0.19, "HSE06": 0.17, "methods_agree_on_the_sign": "yes"}, "the wurtzite phase's thickness coupling kt², in %": {"r²SCAN+rVV10": -0.2, "r²SCAN": -0.2, "PBEsol": -0.2, "LDA": -0.1, "HSE06": -0.2, "methods_agree_on_the_sign": "too close to tell"}, "the wurtzite phase's C33, in GPa": {"r²SCAN+rVV10": -16, "r²SCAN": -17, "PBEsol": -14, "LDA": -15, "HSE06": -16, "methods_agree_on_the_sign": "yes"}}, "r²SCAN+rVV10_structure_of_the_wurtzite_phase": {"cell_A": [[9.337, 0.0, 0.0], [0.0, 10.781, 0.0], [0.0, 0.0, 9.964]], "fractional_positions": {"Al": "0.0016 0.9996 0.9995; 0.1674 0.2466 0.0003; 0.0023 0.1653 0.2506; 0.1637 0.4144 0.2437; 0.0021 0.0003 0.5008; 0.1629 0.2411 0.4996; 0.9996 0.1658 0.7498; 0.1683 0.4133 0.7595; 0.9991 0.5006 0.0005; 0.1654 0.7528 0.0005; 0.0046 0.6695 0.2498; 0.1703 0.9203 0.2538; 0.9976 0.4986 0.4980; 0.1707 0.7606 0.4988; 0.0030 0.6660 0.7498; 0.1701 0.9180 0.7433; 0.3323 0.0013 0.9984; 0.4989 0.2465 0.9942; 0.3315 0.1630 0.2538; 0.5024 0.4042 0.2419; 0.5038 0.2436 0.5030; 0.3338 0.1708 0.7437; 0.3363 0.4984 0.9932; 0.4968 0.7569 0.9949; 0.3294 0.6739 0.2424; 0.4917 0.9250 0.2537; 0.4946 0.7630 0.5082; 0.3358 0.6656 0.7606; 0.4977 0.9228 0.7451; 0.6661 0.0005 0.9999; 0.8350 0.2489 0.0002; 0.6665 0.1651 0.2490; 0.8341 0.4094 0.2485; 0.6645 0.0017 0.5003; 0.8334 0.2496 0.4987; 0.6656 0.1724 0.7507; 0.8320 0.4141 0.7496; 0.6673 0.4922 0.9868; 0.8377 0.7521 0.9942; 0.8376 0.9200 0.2492; 0.6659 0.4931 0.5123; 0.8345 0.7498 0.5094; 0.6615 0.6640 0.7495; 0.8321 0.9188 0.7508", "B": "0.3339 0.0050 0.5047; 0.4968 0.4146 0.7641", "Gd": "0.3376 0.4996 0.5031; 0.6643 0.6608 0.2476", "N": "0.0040 0.0015 0.1913; 0.1682 0.2476 0.1903; 0.9964 0.1631 0.4404; 0.1470 0.4019 0.4307; 0.9999 0.9991 0.6903; 0.1649 0.2509 0.6898; 0.0006 0.1656 0.9400; 0.1650 0.4143 0.9481; 0.9968 0.5018 0.1907; 0.1644 0.7548 0.1901; 0.0027 0.6695 0.4424; 0.1830 0.9313 0.4482; 0.0028 0.4991 0.6899; 0.1713 0.7474 0.6894; 0.0030 0.6657 0.9385; 0.1681 0.9175 0.9351; 0.3295 0.0035 0.1870; 0.4958 0.2405 0.1854; 0.3343 0.1503 0.4493; 0.5229 0.4006 0.4275; 0.3339 0.0048 0.6697; 0.4990 0.2680 0.6967; 0.3319 0.1652 0.9340; 0.5010 0.4109 0.9248; 0.3370 0.5000 0.1924; 0.4805 0.7677 0.1802; 0.3356 0.6913 0.4294; 0.4835 0.9320 0.4488; 0.3507 0.4906 0.7274; 0.4956 0.7534 0.6978; 0.3317 0.6683 0.9469; 0.4987 0.9225 0.9345; 0.6659 0.9983 0.1924; 0.8364 0.2445 0.1910; 0.6692 0.1645 0.4403; 0.8310 0.4185 0.4417; 0.6661 0.0044 0.6901; 0.8340 0.2495 0.6890; 0.6684 0.1668 0.9404; 0.8385 0.4141 0.9367; 0.6673 0.4701 0.1714; 0.8542 0.7611 0.1812; 0.6615 0.6662 0.4739; 0.8327 0.9141 0.4420; 0.6475 0.4888 0.7045; 0.8337 0.7492 0.6986; 0.6655 0.6662 0.9457; 0.8332 0.9193 0.9398"}}, "run_times": ["one phase's search with PET-MAD, and its r²SCAN+rVV10 relaxations in our DFT code, 2 runs (96 atoms): 164 to 262 s each on 8 vCPUs (Intel Xeon).", "r²SCAN+rVV10 relaxations and responses to fields and strains, for 1 phase, in our DFT code (96 atoms): 1,702 s on 16 vCPUs (Intel Xeon).", "the phases relaxed again in r²SCAN, in our DFT code, with steps from PET-MAD (96 atoms): 62 s on 8 vCPUs (Intel Xeon).", "r²SCAN relaxations and responses to fields and strains, for 1 phase, in our DFT code (96 atoms): 299 s on 16 vCPUs (AMD EPYC).", "the phases relaxed again in PBEsol, in our DFT code, with steps from PET-MAD (96 atoms): 42 s on 8 vCPUs (AMD EPYC).", "PBEsol relaxations and responses to fields and strains, for 1 phase, in our DFT code (96 atoms): 439 s on 16 vCPUs (AMD EPYC).", "the phases relaxed again in LDA, in our DFT code, with steps from PET-MAD (96 atoms): 39 s on 8 vCPUs (AMD EPYC).", "LDA relaxations and responses to fields and strains, for 1 phase, in our DFT code (96 atoms): 506 s on 16 vCPUs (Intel Xeon).", "HSE06 relaxations and responses to fields and strains, for 1 phase, in our DFT code (96 atoms): 8,744 s on 16 vCPUs (Intel Xeon)."]}